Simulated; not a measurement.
{"formula": "Co2(AsO4)Cl", "space_group": "P2_1/m", "property": "Bader charges", "method": {"name": "r²SCAN+U (U = 2.3 eV on Co), with Bader's analysis of the density", "program": "our DFT code", "known_error": "In our tests on over 100 crystals, our DFT code's and VASP's mean charges of an element differed by 0.01 e in the median, and by about 0.3 e at most, in perchlorates, where our DFT code's match a calculation with all the electrons."}, "notes": ["Sites are numbered by element in the order of the structure's list, and are given only where an element's atoms differ by 0.05 e or more.", "A Bader charge is not an oxidation state: in a salt it's usually smaller, and in an alloy it also counts how the atoms share the space.", "Our own script averages the atoms' charges, and gives any maximum of the density on a bond between two like atoms of a non-metal or metalloid to those atoms.", "The remaining notes are on the crystal's structure and ground state.", "In our tests on oxides, the gap in r²SCAN with a U missed measured ones by 0.5 eV on average, and was about as often too wide as too narrow.", "r²SCAN+U can choose the wrong magnetic order, or give one to a crystal that really has none."], "structure": {"cell": {"a": 4.979, "b": 6.672, "c": 6.791, "beta": 90.77}, "sites": [["Co", "2a", 0, 0, 0], ["Co", "2e", 0.3485, 0.25, 0.2649], ["As", "2e", 0.4928, 0.25, 0.7622], ["O", "2e", 0.2451, 0.25, 0.9396], ["O", "2e", 0.33, 0.25, 0.5494], ["O", "4f", 0.3079, 0.5468, 0.1989], ["Cl", "2e", 0.8352, 0.25, 0.2424]], "relaxed_in": "r²SCAN+U (U = 2.3 eV on Co)", "starting_structure": "a measured one from the Crystallography Open Database"}, "values": {"mean_charges_e": {"Co": 1.41, "As": 2.84, "O": -1.25, "Cl": -0.67}, "charges_of_unlike_sites_e": {"O1": -1.27, "O2": -1.22, "O3": -1.25}, "mean_basin_volumes_Å3": {"Co": 9.7, "As": 7.8, "O": 14.9, "Cl": 25.3}}, "ground_state": {"method": "r²SCAN+U", "program": "our DFT code", "energy_above_hull_meV_per_atom": 0, "magnetic_order": "antiferromagnetic"}, "run_times": {"this_property": ["Our DFT code, r²SCAN+U single point with Bader charges (32 atoms, 100 k-points, spin-polarised): 98 s on 16 vCPUs (AMD EPYC)."]}}